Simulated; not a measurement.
{"formula": "Ca3PtAu2", "space_group": "Cmmm", "property": "orbital make-up of the electronic states", "method": {"name": "r²SCAN, with Löwdin's projections of the states", "program": "our DFT code", "known_error": "In our tests on 61 crystals, our DFT code and VASP agreed within 0.05 eV on a centre and 1 point on a share nine times in ten, but another choice of orbitals often changes a share by 10 to 60% of itself, and typically moves a centre by 0.1 eV, or by 0.3 for an early metal's d and 0.7 for a metal's p."}, "notes": ["Our DFT code projects the states on free atoms' orbitals, made orthogonal by Löwdin's method, and our own script averages over energy, so counts and shares are approximate.", "A shell's centre is the mean energy of the middle 80% of its filled states, over all its element's atoms, and its marks are the means around their 10% and 90% points. Its count includes its share of the bonds, so a formally empty shell has one too.", "Energies are from the Fermi level, and states are counted down to −12 eV. A shell may have gaps between its marks, so its centre is a mean and needn't be a level. Weight in a distant band can pull a mark far out, and the centre too.", "Densities of states are of both spins, and are converged to about 5%, except beside narrow peaks and in dips. Those at the Fermi level are averaged over about 0.1 eV, so beside a steep edge they take in its tail.", "The empty d shell of Ca is projected on for the shares, and not for the counts.", "The d shell of Ca is wide enough to take in part of the neighbours' states, so its weight at the Fermi level can be too high.", "These states are calculated without spin–orbit coupling, which would split Au 5d and Pt 5d."], "caution": "Some of these results are doubtful; see the notes after them.", "values": {"filled_shells": {"Pt 5d": {"electrons_per_atom": 9.5, "centre_eV": -2.85, "lower_mark_eV": -3.6, "upper_mark_eV": -2.1}, "Au 5d": {"electrons_per_atom": 9.9, "centre_eV": -4.82, "lower_mark_eV": -5.3, "upper_mark_eV": -4.1}}, "states_at_the_fermi_level_per_eV_per_atom": 0.53, "mean_states_per_eV_per_atom_in_ranges_from_the_fermi_level": {"−1.5 to 0 eV": 0.24, "−0.3 to 0 eV": 0.45, "0 to 0.3 eV": 0.59, "0 to 1.5 eV": 0.53}, "shares_at_the_fermi_level_percent": {"Ca 3d": 53, "Pt 5d": 3, "Au 5d": 2, "the rest": 41}, "states_at_the_fermi_level_per_eV_per_atom_of_its_element": {"Ca 3d": 0.56, "Pt 5d": 0.1, "Au 5d": 0.037}}, "structure": {"cell": {"a": 5.019, "b": 15.064, "c": 7.161}, "sites": [["Ca", "4k", 0, 0, 0.244], ["Ca", "8n", 0, 0.3304, 0.2401], ["Pt", "4i", 0, 0.1647, 0], ["Au", "2b", 0.5, 0, 0], ["Au", "2c", 0.5, 0, 0.5], ["Au", "4j", 0, 0.1661, 0.5]], "relaxed_in": "r²SCAN", "starting_structure": "a calculated one from the Alexandria database"}, "ground_state": {"method": "r²SCAN", "program": "our DFT code", "energy_above_hull_meV_per_atom": 40, "magnetic_order": "none"}, "notes_on_the_results": {"notes": ["Within 1.5 eV of the Fermi level the density of states, per eV and atom and averaged over about 0.1 eV, is highest (0.62) at +0.30 eV. Within 1.5 eV of the Fermi level it is lowest (0.16) at −1.10 eV.", "The rest of the states lies in shells that aren't named, such as most elements' outer s, or in no orbital, as between the atoms. At the Fermi level it is so large that the named shells are a poor description. Most metals' empty p shells aren't projected on, so their neighbours' counts and shares take in part of that weight."]}, "run_times": {"this_property": ["Our DFT code, r²SCAN single point with density of states, 2 runs (12 atoms, 320 k-points, 1,764-point k-mesh for the density of states): 39 to 55 s each on 16 vCPUs (AMD EPYC).", "Of these, the runs added for the analysis of the shells (methods run: r²SCAN) used 10 vCPU-minutes.", "Of these, the runs added for the analysis of the Fermi level (methods run: r²SCAN) used 15 vCPU-minutes.", "A calculation may also rest on runs that weren't added for it."]}}